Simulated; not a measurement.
{"material": "amorphous Nd₂O₃ on InP", "family": "amorphous insulators on silicon, germanium and other cubic channels", "design": {"channel": "InP", "host": "Nd", "guest": null, "share": 0.4, "nitrogen": 0}, "what": "one periodic stack of amorphous Nd₂O₃ and InP(001), with two interfaces", "formula": "In48Nd52O90P40", "method": "A stack is periodic, with two abrupt interfaces on InP(001), and has no native oxide, interlayer, hydrogen or fixed charge. Both of the channel's faces end in In. The insulator has just enough extra anions to take the electrons of the faces' cut bonds. The insulator was melted and quenched between the faces by the learned potential PET-MAD, with every mass set to 25 u, under restraints that keep the channel whole, its back bonds free of anions, the anions apart and the film unpolarised. Then r²SCAN relaxed it for up to about eight steps at one k-point, with the channel's inner planes held, and lined up the two sides by the potentials at their atoms. The insulator's edges are medians over 6 cells of the glass alone, which PET-MAD quenched and r²SCAN relaxed. They are from PBE0 with 1/ε∞ of exact exchange, in one snapshot of PET-MAD's zero-point and 300 K vibrations. The channel's edges are HSE06's at r²SCAN's lattice, with the valence edge raised as spin–orbit coupling raises r²SCAN's. The code is our DFT code, but for the channel's lattice and spin–orbit shift and the glass's ε∞, which are VASP's.", "check_against_measurements": {"summary": "This method failed its check, against internal photoemission from one group on 12 channels and photoemission from seven groups on silicon. Between channels, a change in the insulator's conduction edge over the channel's valence edge was 0.68 eV off (root mean square), where 0.5 was allowed and predicting no change gives 0.70. A change of insulator was 0.69 eV off for electrons, against 0.64, and 0.87 for holes, against 0.92. Without silica, both were about twice as far off as predicting no change. Against internal photoemission, the conduction edges of insulators other than silica lay 0.5 eV too low on silicon, on average, and 0.5 eV too high on germanium. Barriers for holes were 0.7 eV too high on average, and Al₂O₃'s and HfO₂'s on silicon 0.9 to 2.3 eV too high. Nine of the alloy channels weren't compared, SiGe among them. The channel's gap, which the barrier for electrons subtracts, is unchecked, as are the density, the permittivity and the bonds.", "properties": {}}, "known_limit": "Where our DFT code holds a lanthanide's 4f shell in the core, it uses pslibrary's PAW files with an added f projector. That projector was set by agreement with VASP, so a repeat in VASP isn't wholly independent.", "caveats": ["The potential feels no long-range field, and it sets where the ions near the interface end up, and so the interface's dipole. Melting eight pairs again in r²SCAN moved their mean barriers by up to 0.7 eV, and the standard errors leave that out.", "A stack has a gap if r²SCAN gives it over 0.3 eV at its one k-point. The others are averaged in, and the mean is unsound if they are the majority.", "The learned potential treated Nd as La. DFT has Nd with its 4f shell in the core, so the edges leave out any 4f levels.", "By our own rule, a cell is partly crystallised if its cations' strongest Bragg peak is over half a perfect crystal's. Glassy ones have 0.15 to 0.4 of it, and some lie between.", "The hybrid's gaps of these glasses can miss those of real films by about 2 eV either way. Silica's is 9.9 eV against a measured 8.9 (Afanas'ev and Stesmans, 2000)."], "this_stack": {"electron_barrier_ev": 2.37, "hole_barrier_ev": 1.253, "r2scan_gap_at_one_k_point_ev": 1.755}, "mean_of_all_stacks": {"electron_barrier_ev": 2.23, "hole_barrier_ev": 1.393, "percent_with_a_gap": 100.0}, "partly_crystallised": false, "strongest_bragg_peak_of_the_cations": 0.26, "mean_atom_of_the_channel_faces": {"bonds_to_insulator_anions": 2.188, "bonds_to_insulator_cations": 0.0, "bonds_along_the_face": 0.0, "share_with_under_four_bonds": 0.0}, "largest_force_left_ev_angstrom": 0.678, "quench_ps": 13.8, "structure_from_learned_potential": {"lattice_angstrom": [[11.81, 0.0, 0.0], [0.0, 11.81, 0.0], [0.0, 0.0, 35.125]], "sites_fractional": [["In", 0.9769, 0.9851, 0.4166], ["In", 0.2667, 0.2749, 0.4191], ["In", 0.0057, 0.5313, 0.4199], ["In", 0.2514, 0.7149, 0.4285], ["In", 0.4932, 0.0148, 0.4254], ["In", 0.7262, 0.2216, 0.4264], ["In", 0.5103, 0.5097, 0.4165], ["In", 0.7359, 0.7609, 0.4124], ["P", 0.1172, 0.3818, 0.3817], ["P", 0.3722, 0.1303, 0.3795], ["P", 0.1321, 0.8667, 0.3843], ["P", 0.3741, 0.6271, 0.3769], ["P", 0.6359, 0.3694, 0.3813], ["P", 0.8695, 0.1283, 0.3791], ["P", 0.6064, 0.8886, 0.3776], ["P", 0.871, 0.6334, 0.3764], ["In", 0.9995, 0.2512, 0.3365], ["In", 0.2483, 0.9977, 0.338], ["In", 0.0065, 0.7555, 0.3362], ["In", 0.2485, 0.499, 0.336], ["In", 0.5023, 0.2515, 0.3368], ["In", 0.7473, 0.0002, 0.3357], ["In", 0.4977, 0.752, 0.3351], ["In", 0.751, 0.4977, 0.336], ["P", 0.125, 0.125, 0.2942], ["P", 0.375, 0.375, 0.2942], ["P", 0.125, 0.625, 0.2942], ["P", 0.375, 0.875, 0.2942], ["P", 0.625, 0.125, 0.2942], ["P", 0.875, 0.375, 0.2942], ["P", 0.625, 0.625, 0.2942], ["P", 0.875, 0.875, 0.2942], ["In", 0.0, 0.0, 0.2522], ["In", 0.25, 0.25, 0.2522], ["In", 0.0, 0.5, 0.2522], ["In", 0.25, 0.75, 0.2522], ["In", 0.5, 0.0, 0.2522], ["In", 0.75, 0.25, 0.2522], ["In", 0.5, 0.5, 0.2522], ["In", 0.75, 0.75, 0.2522], ["P", 0.125, 0.375, 0.2101], ["P", 0.375, 0.125, 0.2101], ["P", 0.125, 0.875, 0.2101], ["P", 0.375, 0.625, 0.2101], ["P", 0.625, 0.375, 0.2101], ["P", 0.875, 0.125, 0.2101], ["P", 0.625, 0.875, 0.2101], ["P", 0.875, 0.625, 0.2101], ["In", 0.0, 0.25, 0.1681], ["In", 0.25, 0.0, 0.1681], ["In", 0.0, 0.75, 0.1681], ["In", 0.25, 0.5, 0.1681], ["In", 0.5, 0.25, 0.1681], ["In", 0.75, 0.0, 0.1681], ["In", 0.5, 0.75, 0.1681], ["In", 0.75, 0.5, 0.1681], ["P", 0.125, 0.125, 0.1261], ["P", 0.375, 0.375, 0.1261], ["P", 0.125, 0.625, 0.1261], ["P", 0.375, 0.875, 0.1261], ["P", 0.625, 0.125, 0.1261], ["P", 0.875, 0.375, 0.1261], ["P", 0.625, 0.625, 0.1261], ["P", 0.875, 0.875, 0.1261], ["In", 1.0, 0.9976, 0.0853], ["In", 0.2516, 0.2529, 0.0826], ["In", 0.01, 0.492, 0.0827], ["In", 0.2536, 0.7461, 0.0853], ["In", 0.5074, 0.9958, 0.084], ["In", 0.7498, 0.2506, 0.0848], ["In", 0.5032, 0.4993, 0.0831], ["In", 0.7532, 0.7471, 0.0825], ["P", 0.1287, 0.3667, 0.0362], ["P", 0.3889, 0.1291, 0.0423], ["P", 0.1285, 0.8726, 0.0441], ["P", 0.3805, 0.6289, 0.0409], ["P", 0.6359, 0.3774, 0.0364], ["P", 0.8645, 0.1139, 0.0457], ["P", 0.6362, 0.8799, 0.0373], ["P", 0.8873, 0.6215, 0.0385], ["In", 0.9982, 0.2022, 0.999], ["In", 0.258, 0.0003, 0.0062], ["In", 0.0349, 0.7357, 0.9987], ["In", 0.2421, 0.5166, 0.9979], ["In", 0.5238, 0.2305, 0.9969], ["In", 0.7433, 0.0245, 0.9901], ["In", 0.4771, 0.7866, 0.0005], ["In", 0.8108, 0.4569, 0.9981], ["O", 0.3442, 0.1192, 0.7262], ["Nd", 0.9822, 0.4545, 0.5983], ["Nd", 0.7293, 0.544, 0.4873], ["O", 0.6063, 0.0568, 0.7227], ["O", 0.5139, 0.2374, 0.5417], ["Nd", 0.8879, 0.282, 0.813], ["Nd", 0.2784, 0.4087, 0.6758], ["Nd", 0.347, 0.3149, 0.7747], ["O", 0.1519, 0.3749, 0.8834], ["O", 0.6593, 0.2881, 0.7002], ["O", 0.5534, 0.4671, 0.8891], ["O", 0.1532, 0.3278, 0.8028], ["O", 0.152, 0.9208, 0.7272], ["Nd", 0.9985, 0.805, 0.4854], ["O", 0.7187, 0.4193, 0.8147], ["Nd", 0.5919, 0.2963, 0.851], ["O", 0.5392, 0.2601, 0.789], ["Nd", 0.427, 0.6541, 0.8163], ["Nd", 0.2487, 0.8917, 0.8425], ["O", 0.4215, 0.3994, 0.7231], ["O", 0.9152, 0.9474, 0.8818], ["O", 0.4266, 0.0115, 0.6362], ["Nd", 0.5046, 0.782, 0.5014], ["O", 0.1542, 0.6435, 0.9696], ["Nd", 0.9905, 0.2939, 0.4871], ["Nd", 0.2418, 0.0159, 0.5009], ["O", 0.8662, 0.328, 0.7515], ["O", 0.5066, 0.4474, 0.6508], ["O", 0.7745, 0.1328, 0.7927], ["Nd", 0.5891, 0.0559, 0.7926], ["O", 0.9258, 0.3456, 0.541], ["O", 0.3357, 0.4576, 0.5441], ["Nd", 0.3551, 0.9161, 0.7386], ["O", 0.9464, 0.7972, 0.9526], ["O", 0.6236, 0.642, 0.4419], ["Nd", 0.1393, 0.5048, 0.8284], ["O", 0.8914, 0.088, 0.9585], ["O", 0.2581, 0.0498, 0.8033], ["O", 0.0152, 0.7066, 0.699], ["Nd", 0.7554, 0.7438, 0.9592], ["O", 0.5892, 0.0893, 0.87], ["Nd", 0.9498, 0.9145, 0.6965], ["Nd", 0.1408, 0.1258, 0.7477], ["Nd", 0.4579, 0.3684, 0.5943], ["O", 0.4543, 0.8148, 0.6901], ["O", 0.2763, 0.613, 0.8695], ["O", 0.7765, 0.7222, 0.8946], ["O", 0.0188, 0.13, 0.8046], ["O", 0.3578, 0.8895, 0.972], ["O", 0.057, 0.5541, 0.7703], ["O", 0.1675, 0.3274, 0.7215], ["Nd", 0.3408, 0.425, 0.8907], ["O", 0.6006, 0.9407, 0.5211], ["O", 0.7757, 0.5033, 0.7028], ["O", 0.75, 0.8126, 0.7097], ["O", 0.7436, 0.5313, 0.9482], ["O", 0.6217, 0.6811, 0.835], ["O", 0.214, 0.8595, 0.6233], ["O", 0.1006, 0.6389, 0.5838], ["Nd", 0.5449, 0.4946, 0.9546], ["O", 0.0995, 0.6485, 0.4517], ["Nd", 0.2447, 0.0754, 0.6189], ["O", 0.838, 0.5609, 0.614], ["O", 0.8766, 0.3051, 0.6277], ["Nd", 0.631, 0.9137, 0.6723], ["O", 0.4207, 0.8135, 0.8697], ["O", 0.6456, 0.4199, 0.5786], ["O", 0.5688, 0.6104, 0.7547], ["O", 0.1497, 0.8397, 0.5235], ["Nd", 0.8656, 0.1192, 0.6124], ["O", 0.7055, 0.9213, 0.9378], ["O", 0.3923, 0.9407, 0.4665], ["O", 0.3571, 0.468, 0.816], ["O", 0.0871, 0.4838, 0.6577], ["O", 0.3895, 0.2467, 0.8662], ["Nd", 0.9099, 0.9691, 0.8142], ["Nd", 0.307, 0.725, 0.9242], ["Nd", 0.7361, 0.5452, 0.8685], ["Nd", 0.9672, 0.3612, 0.9082], ["O", 0.0575, 0.8168, 0.8271], ["O", 0.3231, 0.2588, 0.6367], ["Nd", 0.6838, 0.7694, 0.7725], ["Nd", 0.7059, 0.2937, 0.5365], ["O", 0.7977, 0.0329, 0.6663], ["Nd", 0.5361, 0.0619, 0.5769], ["O", 0.6089, 0.8887, 0.6042], ["O", 0.3491, 0.5271, 0.9493], ["O", 0.9239, 0.347, 0.973], ["O", 0.9492, 0.5286, 0.8666], ["Nd", 0.6528, 0.4205, 0.7516], ["O", 0.7466, 0.1091, 0.5578], ["O", 0.2859, 0.7681, 0.7859], ["O", 0.9141, 0.46, 0.464], ["O", 0.8183, 0.2138, 0.4778], ["O", 0.4027, 0.7427, 0.5575], ["O", 0.6264, 0.1301, 0.9635], ["O", 0.3407, 0.6879, 0.4779], ["Nd", 0.4901, 0.1908, 0.6831], ["O", 0.6357, 0.6941, 0.6468], ["O", 0.6292, 0.0954, 0.4508], ["O", 0.1537, 0.8309, 0.9028], ["Nd", 0.502, 0.6135, 0.6898], ["Nd", 0.7855, 0.0936, 0.9033], ["O", 0.6044, 0.4078, 0.4865], ["Nd", 0.0864, 0.7532, 0.7632], ["O", 0.7146, 0.9107, 0.8211], ["Nd", 0.7325, 0.7491, 0.5843], ["O", 0.5809, 0.2123, 0.6225], ["O", 0.384, 0.3992, 0.4365], ["Nd", 0.8263, 0.6647, 0.6725], ["O", 0.3219, 0.6203, 0.6585], ["Nd", 0.62, 0.844, 0.8748], ["Nd", 0.4066, 0.3411, 0.4986], ["O", 0.8834, 0.8507, 0.5368], ["Nd", 0.7044, 0.3993, 0.6433], ["O", 0.98, 0.1001, 0.7126], ["Nd", 0.2531, 0.6414, 0.5365], ["O", 0.9146, 0.8629, 0.7603], ["Nd", 0.4313, 0.113, 0.9117], ["O", 0.4543, 0.2945, 0.9463], ["O", 0.5437, 0.6987, 0.953], ["O", 0.2341, 0.2213, 0.4753], ["Nd", 0.0019, 0.4406, 0.7218], ["O", 0.8465, 0.871, 0.444], ["O", 0.8994, 0.8157, 0.6279], ["Nd", 0.0647, 0.0063, 0.9257], ["O", 0.5188, 0.8745, 0.7777], ["Nd", 0.0389, 0.8584, 0.5832], ["Nd", 0.79, 0.1576, 0.7219], ["Nd", 0.1737, 0.1869, 0.8499], ["O", 0.3175, 0.0582, 0.5593], ["O", 0.0404, 0.0021, 0.4718], ["Nd", 0.408, 0.8118, 0.6217], ["O", 0.0076, 0.1768, 0.8906], ["O", 0.2514, 0.0502, 0.8929], ["O", 0.6705, 0.6824, 0.5255], ["O", 0.1372, 0.1041, 0.979], ["Nd", 0.1423, 0.6777, 0.6494], ["Nd", 0.7621, 0.0043, 0.5005], ["O", 0.7894, 0.2869, 0.8777], ["O", 0.0466, 0.0503, 0.6009], ["Nd", 0.9815, 0.7471, 0.8857]]}, "structure_after_r2scan": {"lattice_angstrom": [[11.81, 0.0, 0.0], [0.0, 11.81, 0.0], [0.0, 0.0, 35.125]], "sites_fractional": [["In", 0.9787, 0.9719, 0.4179], ["In", 0.2532, 0.2749, 0.4212], ["In", 0.9883, 0.533, 0.4265], ["In", 0.2498, 0.7028, 0.4315], ["In", 0.4954, 0.0154, 0.4293], ["In", 0.7356, 0.2131, 0.4263], ["In", 0.5195, 0.4938, 0.4296], ["In", 0.7306, 0.7526, 0.4196], ["P", 0.1069, 0.3875, 0.3839], ["P", 0.3688, 0.1297, 0.3826], ["P", 0.1349, 0.8582, 0.384], ["P", 0.3846, 0.6145, 0.3827], ["P", 0.6348, 0.3648, 0.3838], ["P", 0.8744, 0.1186, 0.3797], ["P", 0.6068, 0.884, 0.3811], ["P", 0.8643, 0.633, 0.3786], ["In", 0.9991, 0.2511, 0.3378], ["In", 0.2474, 0.9958, 0.3394], ["In", 0.0032, 0.7513, 0.3375], ["In", 0.2502, 0.5006, 0.3391], ["In", 0.5002, 0.2506, 0.339], ["In", 0.7443, 0.9956, 0.3372], ["In", 0.494, 0.7479, 0.3381], ["In", 0.7476, 0.4944, 0.3378], ["P", 0.125, 0.125, 0.2942], ["P", 0.375, 0.375, 0.2942], ["P", 0.125, 0.625, 0.2942], ["P", 0.375, 0.875, 0.2942], ["P", 0.625, 0.125, 0.2942], ["P", 0.875, 0.375, 0.2942], ["P", 0.625, 0.625, 0.2942], ["P", 0.875, 0.875, 0.2942], ["In", 0.0, 0.0, 0.2522], ["In", 0.25, 0.25, 0.2522], ["In", 0.0, 0.5, 0.2522], ["In", 0.25, 0.75, 0.2522], ["In", 0.5, 0.0, 0.2522], ["In", 0.75, 0.25, 0.2522], ["In", 0.5, 0.5, 0.2522], ["In", 0.75, 0.75, 0.2522], ["P", 0.125, 0.375, 0.2101], ["P", 0.375, 0.125, 0.2101], ["P", 0.125, 0.875, 0.2101], ["P", 0.375, 0.625, 0.2101], ["P", 0.625, 0.375, 0.2101], ["P", 0.875, 0.125, 0.2101], ["P", 0.625, 0.875, 0.2101], ["P", 0.875, 0.625, 0.2101], ["In", 0.0, 0.25, 0.1681], ["In", 0.25, 0.0, 0.1681], ["In", 0.0, 0.75, 0.1681], ["In", 0.25, 0.5, 0.1681], ["In", 0.5, 0.25, 0.1681], ["In", 0.75, 0.0, 0.1681], ["In", 0.5, 0.75, 0.1681], ["In", 0.75, 0.5, 0.1681], ["P", 0.125, 0.125, 0.1261], ["P", 0.375, 0.375, 0.1261], ["P", 0.125, 0.625, 0.1261], ["P", 0.375, 0.875, 0.1261], ["P", 0.625, 0.125, 0.1261], ["P", 0.875, 0.375, 0.1261], ["P", 0.625, 0.625, 0.1261], ["P", 0.875, 0.875, 0.1261], ["In", 0.9965, 0.0006, 0.0837], ["In", 0.2496, 0.2546, 0.0807], ["In", 0.0102, 0.492, 0.0805], ["In", 0.2519, 0.7464, 0.0842], ["In", 0.5068, 0.9971, 0.0822], ["In", 0.7493, 0.2508, 0.0825], ["In", 0.504, 0.4991, 0.0815], ["In", 0.7521, 0.7478, 0.0806], ["P", 0.1277, 0.3671, 0.0327], ["P", 0.3842, 0.1273, 0.0402], ["P", 0.1233, 0.8709, 0.0434], ["P", 0.3776, 0.6269, 0.0403], ["P", 0.6336, 0.3781, 0.0333], ["P", 0.8595, 0.112, 0.0425], ["P", 0.6349, 0.8808, 0.0351], ["P", 0.8862, 0.6211, 0.0364], ["In", 0.9898, 0.2007, 0.994], ["In", 0.2534, 0.9947, 0.004], ["In", 0.0318, 0.7375, 0.9951], ["In", 0.2453, 0.5205, 0.9933], ["In", 0.5155, 0.2313, 0.9934], ["In", 0.7366, 0.0237, 0.9838], ["In", 0.4751, 0.7808, 0.9991], ["In", 0.8093, 0.4606, 0.9934], ["O", 0.3718, 0.1119, 0.7311], ["Nd", 0.9959, 0.4338, 0.6086], ["Nd", 0.7129, 0.5364, 0.5061], ["O", 0.6241, 0.0606, 0.7185], ["O", 0.499, 0.2356, 0.5385], ["Nd", 0.8947, 0.2839, 0.8066], ["Nd", 0.3112, 0.4159, 0.6773], ["Nd", 0.3646, 0.2985, 0.7743], ["O", 0.1531, 0.3825, 0.8796], ["O", 0.6731, 0.288, 0.6962], ["O", 0.5568, 0.4634, 0.8855], ["O", 0.0986, 0.3444, 0.7994], ["O", 0.1725, 0.9309, 0.7232], ["Nd", 0.0014, 0.8046, 0.4897], ["O", 0.7174, 0.4269, 0.8115], ["Nd", 0.6026, 0.2979, 0.8481], ["O", 0.5529, 0.255, 0.7872], ["Nd", 0.4148, 0.6503, 0.8107], ["Nd", 0.2476, 0.902, 0.8403], ["O", 0.4537, 0.3654, 0.7217], ["O", 0.9175, 0.9556, 0.8769], ["O", 0.413, 0.0284, 0.636], ["Nd", 0.5016, 0.7812, 0.506], ["O", 0.1568, 0.65, 0.9673], ["Nd", 0.9918, 0.3041, 0.4933], ["Nd", 0.2388, 0.0067, 0.5028], ["O", 0.877, 0.3426, 0.746], ["O", 0.5098, 0.46, 0.6464], ["O", 0.7895, 0.1321, 0.7837], ["Nd", 0.6058, 0.0608, 0.7851], ["O", 0.9562, 0.3294, 0.5516], ["O", 0.3357, 0.4629, 0.5467], ["Nd", 0.3696, 0.9154, 0.7357], ["O", 0.9401, 0.7928, 0.9492], ["O", 0.6256, 0.6427, 0.4524], ["Nd", 0.1272, 0.519, 0.828], ["O", 0.8864, 0.0909, 0.9545], ["O", 0.2579, 0.0686, 0.8045], ["O", 0.0236, 0.7288, 0.6946], ["Nd", 0.7489, 0.7437, 0.9516], ["O", 0.5977, 0.0963, 0.8663], ["Nd", 0.9867, 0.9333, 0.6879], ["Nd", 0.156, 0.1172, 0.7472], ["Nd", 0.4648, 0.3702, 0.5927], ["O", 0.4733, 0.8259, 0.6876], ["O", 0.2776, 0.6191, 0.8649], ["O", 0.7704, 0.7297, 0.8888], ["O", 0.0244, 0.1272, 0.8033], ["O", 0.3492, 0.877, 0.9716], ["O", 0.0844, 0.5745, 0.7668], ["O", 0.215, 0.3128, 0.7271], ["Nd", 0.3414, 0.4326, 0.8839], ["O", 0.6052, 0.9345, 0.5261], ["O", 0.713, 0.5257, 0.6961], ["O", 0.7307, 0.7827, 0.7134], ["O", 0.7415, 0.5338, 0.9436], ["O", 0.6042, 0.6827, 0.834], ["O", 0.2086, 0.8555, 0.6276], ["O", 0.1082, 0.6398, 0.5891], ["Nd", 0.544, 0.4921, 0.949], ["O", 0.0913, 0.6518, 0.4541], ["Nd", 0.2413, 0.0932, 0.6179], ["O", 0.8527, 0.5371, 0.6236], ["O", 0.8809, 0.2956, 0.6358], ["Nd", 0.6562, 0.9133, 0.6744], ["O", 0.4127, 0.8366, 0.8714], ["O", 0.666, 0.4248, 0.5634], ["O", 0.5428, 0.6086, 0.7553], ["O", 0.1507, 0.8391, 0.5285], ["Nd", 0.8692, 0.1246, 0.6101], ["O", 0.7013, 0.9246, 0.9318], ["O", 0.3962, 0.9442, 0.4714], ["O", 0.344, 0.4632, 0.8128], ["O", 0.1121, 0.4723, 0.6658], ["O", 0.394, 0.2555, 0.8597], ["Nd", 0.9106, 0.9714, 0.8068], ["Nd", 0.3026, 0.7309, 0.9201], ["Nd", 0.729, 0.5514, 0.8636], ["Nd", 0.9647, 0.368, 0.9032], ["O", 0.0522, 0.8194, 0.8223], ["O", 0.3245, 0.2763, 0.632], ["Nd", 0.6617, 0.7627, 0.7731], ["Nd", 0.6828, 0.2724, 0.528], ["O", 0.8172, 0.0336, 0.6644], ["Nd", 0.5271, 0.0686, 0.5783], ["O", 0.6007, 0.9137, 0.6097], ["O", 0.3496, 0.5326, 0.9438], ["O", 0.9237, 0.3516, 0.9676], ["O", 0.9476, 0.5393, 0.8644], ["Nd", 0.6458, 0.4174, 0.7477], ["O", 0.744, 0.11, 0.5573], ["O", 0.2867, 0.783, 0.7848], ["O", 0.9049, 0.4726, 0.4748], ["O", 0.8244, 0.2144, 0.4789], ["O", 0.4039, 0.7547, 0.5621], ["O", 0.6166, 0.1306, 0.9604], ["O", 0.3324, 0.6908, 0.4826], ["Nd", 0.5052, 0.1903, 0.6844], ["O", 0.6582, 0.71, 0.6415], ["O", 0.6353, 0.0939, 0.4542], ["O", 0.1502, 0.8382, 0.8993], ["Nd", 0.5361, 0.6273, 0.6861], ["Nd", 0.7933, 0.0958, 0.8974], ["O", 0.5742, 0.4162, 0.483], ["Nd", 0.0948, 0.7696, 0.7589], ["O", 0.7191, 0.9115, 0.8165], ["Nd", 0.7263, 0.7874, 0.5855], ["O", 0.5799, 0.2225, 0.6181], ["O", 0.3684, 0.3969, 0.4395], ["Nd", 0.8368, 0.6672, 0.6727], ["O", 0.3356, 0.6189, 0.6667], ["Nd", 0.6146, 0.8542, 0.8692], ["Nd", 0.3793, 0.3393, 0.5012], ["O", 0.885, 0.8606, 0.5386], ["Nd", 0.7096, 0.4032, 0.6423], ["O", 0.0057, 0.1195, 0.7074], ["Nd", 0.2583, 0.6488, 0.5432], ["O", 0.9388, 0.8921, 0.7495], ["Nd", 0.4305, 0.1249, 0.904], ["O", 0.4496, 0.297, 0.9423], ["O", 0.5452, 0.693, 0.9531], ["O", 0.2095, 0.2297, 0.4786], ["Nd", 0.0538, 0.4178, 0.7319], ["O", 0.8471, 0.8677, 0.4484], ["O", 0.8898, 0.815, 0.627], ["Nd", 0.0688, 0.0163, 0.9202], ["O", 0.5166, 0.8833, 0.7779], ["Nd", 0.0433, 0.8522, 0.5874], ["Nd", 0.8143, 0.1683, 0.7158], ["Nd", 0.1653, 0.1993, 0.8467], ["O", 0.311, 0.0643, 0.5596], ["O", 0.053, 0.9852, 0.4714], ["Nd", 0.405, 0.8331, 0.6256], ["O", 0.0097, 0.183, 0.8885], ["O", 0.2442, 0.0643, 0.8897], ["O", 0.659, 0.6897, 0.5334], ["O", 0.129, 0.0952, 0.9774], ["Nd", 0.1571, 0.6666, 0.6528], ["Nd", 0.7643, 0.9971, 0.5031], ["O", 0.7969, 0.2884, 0.8727], ["O", 0.045, 0.0406, 0.608], ["Nd", 0.973, 0.7625, 0.8813]]}, "definitions": "The barrier for holes is the channel's valence edge less the insulator's, and that for electrons is the insulator's conduction edge less the channel's. By our own rule, the glass's valence edge passes over one filled level for every 20 anions, which in oxides usually puts it 0.2 to 0.7 eV under the highest, and with nitrogen can put it further. Its conduction edge passes over up to as many empty levels that are spread over fewer than ten atoms.", "run_times": ["r²SCAN and HSE06 on the channel's crystal in our DFT code (8 atoms): 28 s on 16 vCPUs (AMD EPYC).", "melt, quench and vibrations of the glass with PET-MAD, 6 runs (95 atoms): 1,860 to 2,078 s each on 4 vCPUs (AMD EPYC).", "r²SCAN relaxation of the glass in our DFT code, 6 runs (95 atoms): 143 to 691 s each on 16 vCPUs (AMD EPYC, Intel Xeon).", "levels of the glass in our DFT code, once with HSE06 and twice with dielectric-dependent PBE0, 6 runs (95 atoms): 255 to 420 s each on 16 vCPUs (AMD EPYC, Intel Xeon).", "melt and quench of the insulator on the channel with PET-MAD, 10 runs (230 atoms): 624 to 1,561 s each on 16 vCPUs (AMD EPYC, Intel Xeon).", "r²SCAN relaxation of the stack in our DFT code, 10 runs (230 atoms): 299 to 681 s each on 16 vCPUs (AMD EPYC, Intel Xeon)."]}